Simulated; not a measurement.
{"formula": "WMo3S8", "space_group": "P-6m2", "property": "dielectric response", "method": {"name": "r²SCAN perturbation theory for the field, and r²SCAN+rVV10 finite displacements for the vibrations, at 0 K", "program": "dft"}, "notes": ["In our tests on crystals that have gaps under 1.5 eV and no Pb or Bi, the electronic permittivity was up to 40% off.", "The indices and the reflectance, at normal incidence, hold well below the gap and above the vibrations, and the polarisability is by Clausius and Mossotti's relation. A single permittivity is a mean over directions, and the single index and the reflectance follow from the mean electronic permittivity. The principal indices are listed lowest first, and the birefringence is their spread.", "Tensors have x along a and y in the plane of a and b, and a Born tensor is that of the atom at its site's listed position, with a row for each direction of the field. An element's sites are numbered in the structure's order.", "The listed frequencies are harmonic, at Γ and transverse, with each degenerate set given once. Stability away from Γ wasn't calculated.", "The static permittivity is for a cell that keeps its shape, so it leaves out any part from a piezoelectric strain.", "The values leave out spin–orbit coupling."], "caution": "Some of these results are doubtful; see the notes after them.", "values": {"static_permittivity": 11.5, "electronic_permittivity": 11.5, "ionic_permittivity": 0.07, "refractive_index": 3.38, "principal_refractive_indices": [2.385, 3.787, 3.787], "birefringence": 1.402, "reflectance_below_the_gap": 0.296, "electronic_polarisability_Å3_per_formula_unit": 40.3, "static_permittivity_tensor": [[14.4, 0, 0], [0, 14.4, 0], [0, 0, 5.71]], "electronic_permittivity_tensor": [[14.3, 0, 0], [0, 14.3, 0], [0, 0, 5.69]], "born_charges_e": [{"site": "W", "mean": -0.4, "tensor": [[-0.42, 0, 0], [0, -0.42, 0], [0, 0, -0.36]]}, {"site": "Mo1", "mean": -0.75, "tensor": [[-0.88, 0, 0], [0, -0.88, 0], [0, 0, -0.49]]}, {"site": "Mo2", "mean": -0.74, "tensor": [[-0.87, 0, 0], [0, -0.87, 0], [0, 0, -0.48]]}, {"site": "S1", "mean": 0.37, "tensor": [[0.44, 0, 0], [0, 0.44, 0], [0, 0, 0.25]]}, {"site": "S2", "mean": 0.37, "tensor": [[0.44, 0, 0], [0, 0.44, 0], [0, 0, 0.24]]}, {"site": "S3", "mean": 0.19, "tensor": [[0.21, 0, 0], [0, 0.21, 0], [0, 0, 0.17]]}, {"site": "S4", "mean": 0.37, "tensor": [[0.44, 0, 0], [0, 0.44, 0], [0, 0, 0.24]]}], "infrared_active_frequencies_cm-1": [19, 30, 34, 52, 286, 355, 384, 384, 413, 440, 471, 473], "permittivity_that_each_adds": [0.0, 0.0, 0.0, 0.0, 0.0, 0.0, 0.02, 0.04, 0.0, 0.0, 0.01, 0.0], "other_optical_frequencies_cm-1": [22, 38, 285, 287, 297, 384, 410, 415, 424, 473], "highest_polar_longitudinal_frequency_cm-1": 473}, "structure": {"cell": {"a": 3.172, "c": 24.897}, "sites": [["W", "1a", 0, 0, 0], ["Mo", "1b", 0, 0, 0.5], ["Mo", "2h", "1/3", "2/3", 0.2503], ["S", "2g", 0, 0, 0.1878], ["S", "2g", 0, 0, 0.3128], ["S", "2h", "1/3", "2/3", 0.0627], ["S", "2h", "1/3", "2/3", 0.4375]], "relaxed_in": "r²SCAN+rVV10", "starting_structure": "a calculated one from the Alexandria database"}, "ground_state": {"method": "r²SCAN+rVV10", "program": "dft", "energy_above_hull_meV_per_atom": 0, "magnetic_order": "none"}, "notes_on_the_results": {"notes": ["Of the 0.07 that the ions add to the mean permittivity, 0.04 comes from the vibration at 384 cm⁻¹ (kinetic energy 60% S and 40% Mo), 0.02 from that at 384 cm⁻¹ (60% S and 40% Mo) and 0.01 from that at 471 cm⁻¹ (60% S and 40% Mo). The polar vibrations' mean frequency, weighted by what each adds and taken over inverse squares, is 388 cm⁻¹. That leaves out those under 355 cm⁻¹, which together add under 0.01.", "The lowest optical vibration's kinetic energy is 40% W, 32% S and 28% Mo, and the highest one's 61% S and 39% Mo.", "The lowest frequency is too near zero to tell whether the crystal would distort, since for such a vibration a real one under 20 cm⁻¹ can't be told from an imaginary one.", "The remaining notes are on the crystal's structure and ground state.", "The crystal's relaxation began in space group P3m1 with 12 atoms in the primitive cell, and ended within 0.03 Å of the higher symmetry of space group P-6m2.", "At its size, the gap in r²SCAN+rVV10 is typically 20 to 40% too narrow, by our tests, and can be under half the real one."], "on_the_method": {"known_error": "In our tests against measurements, in r²SCAN, electronic permittivities over 5, in transition metals' compounds, were typically 16% too high (12 crystals), and static ones under 20 in those compounds were 13% off (10, mostly measured at room temperature)."}}, "run_times": {"this_property": ["r²SCAN+rVV10 finite-difference Γ-point phonons with their ground state (12 atoms, 162 k-points): 67 s on 16 vCPUs (AMD EPYC).", "r²SCAN DFPT permittivity and Born charges with their ground state (12 atoms, 162 k-points, 162-point k-mesh for the density and further k-points of its own for the field's response): 25 s on 16 vCPUs (AMD EPYC).", "Together these used 25 vCPU-minutes."]}}